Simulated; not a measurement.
{"formula": "Y3GaC", "space_group": "Pm-3m", "property": "electric field gradients and quadrupole couplings", "method": {"name": "r²SCAN", "program": "dft", "known_error": "In our tests on 74 crystals, 83 quadrupole couplings of various elements lay typically 10% from the measured ones, and within 25% four times in five, though small ones can be far off."}, "notes": ["The gradients are for atoms at rest. Vzz is the tensor's principal value of largest size.", "The remaining notes are on the crystal's structure and ground state.", "A real form can lie above another if it is made at high pressure or temperature. DFT can also misrank two forms, as r²SCAN puts rutile above anatase, and hcp Co above bcc."], "caution": "The crystal's structure or ground state is in some doubt; see the notes after the results.", "values": {"sites": {"Y": {"Vzz_1e21_V_per_m2": -23.8, "asymmetry": 0.0, "Vzz_axis": "along ⟨100⟩ (towards a neighbouring C)"}, "Ga": {"Vzz_1e21_V_per_m2": 0.0}, "C": {"Vzz_1e21_V_per_m2": 0.0}}}, "structure": {"cell": {"a": 4.855}, "sites": [["Y", "3c", 0, 0.5, 0.5], ["Ga", "1a", 0, 0, 0], ["C", "1b", 0.5, 0.5, 0.5]], "relaxed_in": "r²SCAN", "starting_structure": "a calculated one from the Materials Project"}, "ground_state": {"method": "r²SCAN", "program": "dft", "energy_above_hull_meV_per_atom": 8, "magnetic_order": "none"}, "notes_on_the_results": {"notes": ["The remaining notes are on the crystal's structure and ground state.", "The crystal lies 8 meV per atom above another structure of this formula, one built by analogy with a form of Y₃CdC, in space group Imma.", "The ground state's bands, in r²SCAN, touch or overlap only slightly, and that functional can close a real gap."]}, "run_times": {"this_property": ["r²SCAN single point with electric field gradients, 2 runs (5 atoms): 4 s (13×13×13 k-mesh) and 5 s (3,456 k-points) on 4 vCPUs (AMD EPYC)."]}}